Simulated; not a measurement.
{"formula": "C12H12Cl3N2Sb", "space_group": "P-1", "property": "band gap under pressure", "method": {"name": "r²SCAN+rVV10, from cells of slightly less and more volume with the shape and atoms relaxed, at 0 K", "program": "dft", "known_error": "In our tests of r²SCAN on nine mostly stiff crystals without moments, the gap's dE/d ln V was on average 1.0 eV from the measured one and its dE/dP 7 meV per GPa, though a soft crystal's error per GPa can be many times that."}, "notes": ["Its molecules, chains or layers are only weakly bound to one another, so the modulus, and any slope per GPa, is rough.", "The slopes leave out spin–orbit coupling, which can change them.", "The remaining notes are on the crystal's structure and ground state.", "The gap in r²SCAN+rVV10 is typically 20 to 30% too narrow, by our tests."], "caution": "Some of these results are doubtful; see the notes after them.", "values": {"gap_slope_with_pressure_meV_per_GPa": -71.3, "gap_slope_with_log_volume_eV": 0.88, "least_direct_gap_slope_with_log_volume_eV": 0.88, "hydrostatic_bulk_modulus_GPa": 12.3}, "structure": {"cell": {"a": 8.856, "b": 9.083, "c": 9.607, "alpha": 73.62, "beta": 74.04, "gamma": 76.96}, "sites": [["N", "2i", 0.0823, 0.0746, 0.2368], ["N", "2i", 0.2882, 0.2445, 0.7533], ["H", "2i", 0.0619, 0.4329, 0.2785], ["H", "2i", 0.1062, 0.7656, 0.6884], ["H", "2i", 0.1089, 0.3698, 0.8829], ["H", "2i", 0.2665, 0.5769, 0.8512], ["H", "2i", 0.2832, 0.9257, 0.1628], ["H", "2i", 0.3218, 0.419, 0.4012], ["H", "2i", 0.3186, 0.5247, 0.1294], ["H", "2i", 0.3454, 0.6735, 0.4157], ["H", "2i", 0.4685, 0.1125, 0.123], ["H", "2i", 0.4985, 0.2904, 0.3492], ["H", "2i", 0.4799, 0.1322, 0.624], ["H", "2i", 0.4903, 0.3859, 0.0854], ["C", "2i", 0.0212, 0.2132, 0.2689], ["C", "2i", 0.1153, 0.3229, 0.2491], ["C", "2i", 0.2305, 0.3655, 0.8167], ["C", "2i", 0.2401, 0.0395, 0.1868], ["C", "2i", 0.2788, 0.2903, 0.1937], ["C", "2i", 0.3184, 0.4802, 0.7987], ["C", "2i", 0.3414, 0.1439, 0.1643], ["C", "2i", 0.3821, 0.4086, 0.1692], ["C", "2i", 0.429, 0.4046, 0.3135], ["C", "2i", 0.438, 0.2319, 0.6732], ["C", "2i", 0.4661, 0.6584, 0.3496], ["C", "2i", 0.4737, 0.471, 0.7115], ["Sb", "2i", 0.0836, 0.0838, 0.783], ["Cl", "2i", 0.0477, 0.6914, 0.3826], ["Cl", "2i", 0.22, 0.814, 0.9548], ["Cl", "2i", 0.2635, 1.0027, 0.5698]], "relaxed_in": "r²SCAN+rVV10", "starting_structure": "a measured one from the Crystallography Open Database"}, "ground_state": {"method": "r²SCAN+rVV10", "program": "dft", "energy_above_hull_meV_per_atom": 190, "band_gap_eV": 2.88, "band_gap_with_spin_orbit_eV": 2.87, "magnetic_order": "none"}, "notes_on_the_results": {"notes": ["With 2% less and more volume (steps of 0.02 in ln V), and the shape and atoms relaxed, the pressure changes by +0.27 and −0.23 GPa, which is a bulk modulus of 12.3 GPa. Each 1% of volume changes a by 0.30%, b by 0.00% and c by 0.65%, and the angles too.", "The r²SCAN+rVV10 gap changes by −17 meV when squeezed and by +18 meV when stretched, so dE/d ln V is 0.88 eV and dE/dP is −71.3 meV per GPa.", "The gap stays direct, so the least direct gap has nearly the same slope.", "A slope of under 1 eV in the volume is within the method's error, so even its sign is unsure."]}, "run_times": {"this_property": ["r²SCAN+rVV10 relaxation in a fixed cell, 11 runs (60 atoms, 60 k-points): from 30 s (1 step) to 1.9 min (10 steps) on 16 vCPUs (AMD EPYC), summing to 16 min.", "r²SCAN+rVV10 single point with band energies, 3 runs (60 atoms, 12 k-points, bands at 65 k-points): 26 to 42 s each on 16 vCPUs (AMD EPYC), summing to 1.8 min.", "Together these used 4.7 vCPU-hours."]}}